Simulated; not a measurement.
{"material": "amorphous Sn₅₃In₃₅Zn₁₂ oxide", "nominal_atomic_percent": {"In": 12.94, "O": 63.03, "Sn": 19.59, "Zn": 4.44}, "how_its_cells_were_made": "The learned potential PET-MAD-S 1.6 cooled 6 melts of about 100 atoms (starting temperature 3400 to 4000 K) at 76 to 230 K/ps, with its pressure corrected to DFT's, to 45% of their starting temperature, and then to 300 K in a few ps. VASP, in r²SCAN+rVV10 without spin, then relaxed each glass's atoms and volume at 0 K. Springs kept the hot anions from pairing. So fast a quench leaves more disorder than a real glass has, and the composition may really crystallise or unmix.", "cell": "Number 4 of 6. One cell's values scatter about the glass's.", "atoms_in_the_cell": {"In": 14, "O": 64, "Sn": 19, "Zn": 5}, "structure": {"method": "A learned potential's quench, last relaxed in r²SCAN+rVV10 by our DFT code.", "cubic_cell_side_angstrom": 10.964, "positions_angstrom": {"In": [[8.93, 0.54, 6.78], [2.43, 7.02, 3.33], [3.19, 9.88, 2.08], [3.47, 2.02, 6.85], [0.64, 7.3, 8.6], [0.47, 1.33, 1.42], [2.71, 1.75, 3.66], [6.15, 0.19, 8.12], [4.73, 4.24, 9.54], [5.18, 7.18, 7.35], [10.53, 9.72, 3.23], [0.23, 7.26, 0.74], [5.0, 4.6, 4.54], [2.14, 4.17, 0.65]], "O": [[4.91, 7.77, 0.41], [4.03, 5.32, 0.48], [6.82, 4.48, 9.27], [1.94, 6.06, 5.07], [5.48, 2.21, 10.77], [4.04, 0.8, 8.82], [9.7, 8.71, 1.4], [10.64, 2.77, 9.01], [5.26, 9.34, 9.04], [10.31, 5.18, 4.86], [1.45, 6.07, 10.39], [10.2, 2.21, 6.2], [6.17, 9.67, 4.63], [4.41, 5.65, 6.23], [3.6, 8.79, 3.85], [1.65, 0.03, 7.95], [7.57, 1.73, 7.91], [9.22, 3.38, 3.32], [9.78, 0.62, 2.55], [8.71, 8.68, 3.82], [7.11, 6.93, 8.04], [2.37, 8.46, 9.36], [5.08, 0.67, 6.39], [7.35, 5.77, 0.78], [10.6, 8.38, 9.98], [1.68, 5.24, 2.39], [0.68, 2.55, 3.63], [0.82, 8.4, 6.81], [3.64, 3.11, 4.93], [9.22, 7.28, 6.07], [9.66, 5.68, 9.9], [0.53, 7.95, 3.78], [8.82, 4.49, 7.16], [1.68, 0.76, 10.66], [7.87, 5.67, 3.45], [9.89, 10.6, 8.43], [0.47, 5.71, 7.32], [7.71, 8.29, 10.5], [2.77, 2.26, 1.58], [5.72, 4.32, 2.51], [6.61, 7.11, 5.46], [7.63, 9.86, 7.15], [6.93, 1.98, 2.49], [4.16, 10.48, 0.36], [8.04, 0.97, 4.89], [4.42, 6.33, 3.31], [8.27, 3.03, 0.48], [2.96, 3.22, 9.96], [6.79, 10.51, 1.51], [10.06, 0.45, 10.87], [5.01, 3.23, 7.71], [2.52, 0.43, 5.45], [10.02, 6.02, 1.94], [6.85, 4.14, 5.52], [10.43, 10.71, 5.18], [2.26, 7.95, 1.31], [1.83, 3.35, 7.09], [7.34, 10.91, 10.02], [3.97, 8.99, 6.76], [4.13, 6.23, 8.93], [1.43, 10.8, 2.61], [6.52, 7.8, 2.29], [0.14, 3.44, 1.02], [4.35, 0.36, 3.36]], "Sn": [[3.61, 1.46, 10.79], [3.32, 9.91, 8.46], [10.92, 4.44, 3.0], [10.81, 3.79, 7.25], [6.0, 9.41, 0.01], [0.31, 0.85, 9.23], [4.25, 10.3, 5.14], [7.63, 3.87, 2.24], [7.11, 1.36, 0.6], [9.83, 1.64, 4.26], [7.79, 8.74, 5.58], [7.8, 6.24, 9.72], [6.98, 3.54, 7.47], [5.5, 6.14, 1.61], [0.24, 6.96, 5.54], [8.28, 5.58, 5.45], [8.45, 7.32, 2.32], [9.16, 9.72, 10.26], [3.23, 7.06, 10.53]], "Zn": [[9.81, 3.85, 10.52], [1.02, 10.28, 6.21], [6.68, 0.34, 3.52], [5.47, 7.9, 3.96], [2.68, 4.92, 6.41]]}}, "density": {"method": "The volume that VASP's r²SCAN+rVV10 gave after the learned potential's quench.", "known_error": "It was 4% from the measured density (root mean square) in 45 oxide glasses and dense films.", "g_per_cm3": 6.57}, "thermal_conductivity": {"method": "Calculated by the harmonic theory of Allen and Feldman, in r²SCAN+rVV10 without spin, by our plane-wave PAW DFT code. That relaxed the cell's atoms again at its volume, to 0.003 eV/Å, and found its force constants by perturbation theory, at 500 eV and Γ. They were interpolated to 4×4×4 wavevectors, with the long-ranged forces of the Born charges. A mode's diffusivity sums its couplings to the others by the heat flux, and we gave that sum's delta function a Gaussian's standard deviation of 1 meV, which is four spacings of the lower half of the modes. The modes have Bose–Einstein statistics, and the structure is frozen at every temperature. Anharmonicity, the long free paths of sound waves, any electrons' heat and a film's interfaces are left out.", "known_error": "It usually reads low, and it failed its check on films. For about 55 bulk oxide glasses at room temperature, it gave a median 0.8 of the measured value, and 0.65 to 1.1 for eight in ten. About a quarter of those were measured as diffusivities, which we multiplied by our own heat capacities. For 19 oxide and nitride films the median was 0.8 too, but that range was 0.5 to 1.6, and it predicted the changes between one laboratory's films no better than assuming none. In–Zn and In–Ga–Zn oxides read 0.45 to 0.75, and no oxide of Hf or Zr could be checked. Other temperatures are nearly unchecked, and the cold values can be much lower still, as Si₃N₄'s was at 100 K.", "at_300_k_w_per_m_k": 0.782, "along_x_y_and_z_at_300_k_w_per_m_k": [0.798, 0.775, 0.773], "by_temperature_w_per_m_k": {"100 K": 0.435, "150 K": 0.571, "200 K": 0.667, "250 K": 0.735, "300 K": 0.782, "400 K": 0.84, "500 K": 0.872, "600 K": 0.891}}, "dielectric_response": {"method": "Perturbation theory in r²SCAN+rVV10 by our DFT code, on a shifted 2×2×2 mesh, with the ions' part from the harmonic modes at Γ. One soft mode can dominate that part in a cell.", "known_error": "These weren't themselves checked against measurements. In 356 oxide cells both constants were a median 2% above those of a method in VASP, whose static constant erred by about 25% against measured oxides. That one was 1.6 to 1.8 times too high for five of nine films with much La or Zr, and only 0.4 to 0.6 of the four highest measured constants, those of Nb₂O₅, SrTa₂O₆, LaLuO₃ and a bismuth borate.", "electronic_dielectric_constant": 4.33, "static_dielectric_constant": 15.0, "mean_born_charges_e": {"In": 3.32, "O": -2.09, "Sn": 3.99, "Zn": 2.23}}, "notes_on_the_results": {"remarks": ["1 of the 6 melts showed Bragg peaks at first, and ended amorphous only when cooled again, faster."]}, "run_times": ["r²SCAN+rVV10 relaxation, perturbation theory with a field and Allen–Feldman sums in our DFT code (102 atoms): 719 s on 16 vCPUs (AMD EPYC)."]}